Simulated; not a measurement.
{"formula": "Na2Mn2VSe4", "space_group": "C2/m", "property": "relaxed structure and formation energy", "method": {"name": "r²SCAN", "program": "dft", "known_error": "On compounds other than oxides and halides in our tests, it missed measured formation enthalpies by 0.06 eV per atom and volumes by 1.6% on average. Its competing phases and elements may have used any of our builds. Put on one zero, their energies agreed within 0.13 meV per atom in nine of ten, but about one magnetic run in fifty ended in another state."}, "notes": ["A learned potential took the relaxation's first steps, and DFT finished it. No distortion of lower symmetry was looked for, except any that an order of spins or orbitals brings, so the crystal may be unstable against one.", "The hull is built from a list of measured and predicted phases of these elements, in the same method. Most of those were relaxed by a learned potential and then loosely by DFT, which in a few left the potential's cell as it was.", "In our tests the cohesive energies of 22 transition metals missed by 0.4 eV per atom on average, and a compound carries its elements' errors in proportion.", "A label such as Se1 counts that element's sites, in the structure's order.", "Our list of phases has no other structure of this formula, so none was compared.", "Its gap is called direct or indirect in the zone of the magnetic cell, which is twice as large as the crystal's primitive cell and folds its bands.", "r²SCAN can choose the wrong magnetic order, or give one to a crystal that really has none."], "caution": "Some of these results are doubtful; see the notes after them.", "values": {"formation_energy_eV_per_atom": -1.088, "energy_above_hull_meV_per_atom": 33, "cohesive_energy_eV_per_atom": 3.69, "band_gap_eV": 1.47, "gap_is_direct": false, "least_direct_gap_eV": 1.54, "density_g_per_cm3": 4.42, "volume_Å3_per_atom": 21.83, "magnetic_order": "antiferromagnetic", "kind_of_order_is_decided_in_this_method": true, "net_moment_μB_per_formula_unit": 0.0, "dimensions_of_bonding": 3, "is_polar": false, "nearest_neighbours_Å": {"Mn–Se": 2.4, "V–Se": 2.69, "Na–Se": 2.99}, "neighbours": {"Na": "7 Se at 2.99 to 3.44 Å and 1 Na at 3.45 Å", "Mn": "4 Se (1 at 2.40, 2 at 2.52 and 1 at 2.55 Å), 2 Mn at 2.93 Å and 2 V at 3.22 Å [MnSe₄ tetrahedron, angles 103 to 112°]", "V": "6 Se (4 at 2.69 and 2 at 2.83 Å) and 4 Mn at 3.22 Å [VSe₆ octahedron, angles 85 to 95°]", "Se1": "3 Mn (2 at 2.52 and 1 at 2.55 Å), 1 V at 2.83 Å and 3 Na (2 at 3.13 and 1 at 3.17 Å)", "Se2": "1 Mn at 2.40 Å, 2 V at 2.69 Å and 4 Na (2 at 2.99 and 2 at 3.44 Å)"}, "shortest_distances_of_other_pairs_Å": {"Na–Mn": 3.63, "Na–V": 3.74, "V–V": 3.94}, "lowest_mixture_of_other_formulas": [{"formula": "Na2Mn2Se3", "space_group": "C2/c", "share_of_atoms": 0.778, "formation_energy_eV_per_atom": -1.138, "structure_is_from": "the Materials Project"}, {"formula": "VSe", "space_group": "P6_3/mmc", "share_of_atoms": 0.222, "formation_energy_eV_per_atom": -1.059, "structure_is_from": "the Materials Project"}], "energy_above_that_mixture_meV_per_atom": 33}, "structure": {"cell": {"a": 14.464, "b": 3.939, "c": 7.443, "beta": 112.09}, "sites": [["Na", "4i", 0.1253, 0, 0.5402], ["Mn", "4i", 0.329, 0, 0.0244], ["V", "2a", 0, 0, 0], ["Se", "4i", 0.2092, 0, 0.203], ["Se", "4i", 0.4999, 0, 0.7537]], "relaxed_in": "r²SCAN", "before_relaxation": {"source": "a calculated one from the Alexandria database", "space_group": "C2/m", "cell": {"a": 14.155, "b": 3.967, "c": 7.382, "beta": 110.08}, "sites": [["Na", "4i", 0.1296, 0, 0.5561], ["Mn", "4i", 0.3358, 0, 0.0188], ["V", "2a", 0, 0, 0], ["Se", "4i", 0.2045, 0, 0.205], ["Se", "4i", 0.4973, 0, 0.7523]]}}, "notes_on_the_results": {"notes": ["Through its 7 Se, Na shares faces with 3 Na and 1 V, edges with 4 Na, 3 Mn and 1 V, and corners with 7 Mn and 6 V. Through its 4 Se, Mn shares edges with 3 Na, 2 Mn and 2 V, and corners with 7 Na, 2 Mn (Mn–Se–Mn 103°) and 1 V. Through its 6 Se, V shares faces with 2 Na, edges with 2 Na, 4 Mn and 2 V, and corners with 12 Na and 2 Mn.", "The formation energy is relative to bcc Na, antiferromagnetic δ-Mn (lower in r²SCAN than its usual form), bcc V and trigonal Se.", "Without a U, the gap in r²SCAN of a compound with moments on an open d shell can be several times too narrow."]}, "run_times": {"relaxation_and_ground_state": ["The learned potential PET-OMat, first guess at the structure, which DFT may not use (9 atoms): 9 s on 4 vCPUs (Intel Xeon).", "r²SCAN single point, 4 runs (9 atoms, spin-polarised): from 15 s (60 k-points) to 45 s (96 k-points, light settings) on 4 vCPUs (Intel Xeon), summing to 99 s.", "r²SCAN single point, 25 runs (spin-polarised): from 4 s (18 atoms, 48 k-points, light settings) to 22 s (18 atoms, 144 k-points, light settings) on 16 vCPUs, summing to 4.4 min.", "r²SCAN relaxation, 4 runs (spin-polarised): from 5 s (18 atoms, 24 k-points, 2 steps) to 24 s (18 atoms, 24 k-points, 8 steps) on 16 vCPUs, summing to 52 s.", "r²SCAN single point with band energies, 3 runs (18 atoms, 120 k-points, spin-polarised): from 15 s (bands at 57 k-points) to 44 s (bands at 45 k-points) on 16 vCPUs, summing to 1.7 min.", "Together these used 2.0 vCPU-hours."]}}